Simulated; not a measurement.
{"formula": "Cr2FeAl", "space_group": "F-43m", "property": "relaxed structure and formation energy", "method": {"name": "r²SCAN", "program": "dft", "known_error": "On alloys and other crystals with few anions or none in our tests, it missed measured formation enthalpies by 0.05 eV per atom and volumes by 1.5% on average. Its competing phases and elements may have used any of our builds. Put on one zero, their energies agreed within 0.13 meV per atom in nine of ten, but about one magnetic run in fifty ended in another state."}, "notes": ["A learned potential took the relaxation's first steps, and DFT finished it. No distortion of lower symmetry was looked for, except any that an order of spins or orbitals brings, so the crystal may be unstable against one.", "The hull is built from a list of measured and predicted phases of these elements, in the same method. Most of those were relaxed by a learned potential and then loosely by DFT, which in a few left the potential's cell as it was.", "In our tests the cohesive energies of 22 transition metals missed by 0.4 eV per atom on average, and a compound carries its elements' errors in proportion.", "A label such as Cr1 counts that element's sites, in the structure's order.", "The formation energy is relative to antiferromagnetic bcc Cr, ferromagnetic bcc Fe and fcc Al.", "Our list of phases has no other structure of this formula, so none was compared.", "r²SCAN puts the magnetic metals Cr, Fe and Co too low in energy beside many of their compounds, so one that has been made can seem unstable, most of all where that element is among its competing phases. In our tests, the formation energies of CoSb, Co₂P, Zr₂Co, HfCo₂, FeGe, FeSi and Cr₃Si lay about 0.1 to 0.2 eV per atom above measured ones, but those of Pt's alloys with Cr or Fe (CrPt₃, FePt, FePt₃ and Fe₃Pt) lay about as far below.", "r²SCAN can choose the wrong magnetic order, or give one to a crystal that really has none."], "caution": "Some of these results are doubtful; see the notes after them.", "structure": {"cell": {"a": 5.863}, "sites": [["Cr", "4a", 0, 0, 0], ["Cr", "4c", 0.25, 0.25, 0.25], ["Fe", "4b", 0.5, 0.5, 0.5], ["Al", "4d", 0.75, 0.75, 0.75]], "relaxed_in": "r²SCAN", "before_relaxation": {"source": "a calculated one from the Open Quantum Materials Database", "space_group": "F-43m", "cell": {"a": 5.746}, "sites": [["Cr", "4a", 0, 0, 0], ["Cr", "4c", 0.25, 0.25, 0.25], ["Fe", "4b", 0.5, 0.5, 0.5], ["Al", "4d", 0.75, 0.75, 0.75]]}}, "values": {"formation_energy_eV_per_atom": 0.021, "energy_above_hull_meV_per_atom": 177, "cohesive_energy_eV_per_atom": 3.79, "band_gap_eV": 0.1, "gap_is_direct": false, "least_direct_gap_eV": 0.25, "density_g_per_cm3": 6.16, "volume_Å3_per_atom": 12.6, "magnetic_order": "ferrimagnetic", "kind_of_order_is_decided_in_this_method": true, "net_moment_μB_per_formula_unit": 1.0, "dimensions_of_bonding": 3, "is_polar": false, "nearest_neighbours_Å": {"Cr–Al": 2.54, "Cr–Cr": 2.54, "Cr–Fe": 2.54}, "neighbours": {"Cr1": "4 Cr at 2.54 Å, 4 Al at 2.54 Å and 6 Fe at 2.93 Å", "Cr2": "4 Cr at 2.54 Å, 4 Fe at 2.54 Å and 6 Al at 2.93 Å", "Fe": "10 Cr (4 at 2.54 and 6 at 2.93 Å) and 4 Al at 2.54 Å", "Al": "10 Cr (4 at 2.54 and 6 at 2.93 Å) and 4 Fe at 2.54 Å"}, "lowest_mixture_of_other_formulas": [{"formula": "Cr4Al", "space_group": "I4/m", "share_of_atoms": 0.625, "formation_energy_eV_per_atom": -0.113, "structure_is_from": "Alexandria"}, {"formula": "Fe2Al", "space_group": "P-3m1", "share_of_atoms": 0.375, "formation_energy_eV_per_atom": -0.227, "structure_is_from": "Alexandria"}], "energy_above_that_mixture_meV_per_atom": 177}, "notes_on_the_results": {"notes": ["The band gap is indirect, from a point near k = (0.57, 0.57, 0) to L. Both edges of the gap belong to the minority spin. The least direct gap within one spin lies at L. Here k is in the reciprocal axes of the conventional cell.", "Calculated moments can open a gap as narrow as this crystal's in one that is really a metal, as r²SCAN's do in TaSe₂, though a real gap may also be wider."]}, "run_times": {"relaxation_and_ground_state": ["The learned potential PET-OMat, first guess at the structure, which DFT may not use (4 atoms): 9 s on 4 vCPUs (Intel Xeon).", "r²SCAN single point, 4 runs (4 atoms, spin-polarised): from 21 s (9×9×9 k-mesh, light settings) to 62 s (6×6×6 k-mesh) on 4 vCPUs (Intel Xeon), summing to 2.3 min.", "r²SCAN relaxation (4 atoms, 9×9×9 k-mesh, spin-polarised, 6 steps): 20 s on 4 vCPUs (Intel Xeon).", "r²SCAN relaxation, 2 runs (spin-polarised): 12 s (4 atoms, 16×16×16 k-mesh, 3 steps) and 16 s (8 atoms, 392 k-points, 9 steps) on 16 vCPUs (Intel Xeon).", "r²SCAN single point, 18 runs: from 5 s (4 atoms, 7×7×7 k-mesh, light settings) to 38 s (8 atoms, 256 k-points, spin-polarised, light settings) on 4 vCPUs (Intel Xeon), summing to 4.2 min.", "r²SCAN single point (8 atoms, 2,048 k-points, spin-polarised): 22 s on 16 vCPUs (Intel Xeon).", "r²SCAN single point with band energies, 2 runs (4 atoms, 16×16×16 k-mesh, spin-polarised): 23 s (bands at 23 k-points) and 30 s (bands at 97 k-points) on 4 vCPUs (Intel Xeon).", "Together these used 44 vCPU-minutes."]}}